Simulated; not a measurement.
{"formula": "Sc2Rh5SnB2", "space_group": "P4/mbm", "property": "optical response and colour of a metal", "method": {"name": "r²SCAN", "program": "dft", "known_error": "In our tests on 21 metals, its reflectance near 633 nm missed the measured one by 4 percentage points in the median, but by 19 to 28 in copper, TiN and AuAl₂, and in an earlier test by 38 in VN."}, "notes": ["The spectrum is that of independent particles, without local fields or spin–orbit coupling. The free electrons' damping isn't calculated, but taken as 0.1 eV. The transitions between bands are smeared by 0.1 eV, and their lifetimes, which would smooth peaks and dips, are left out.", "A reflectance is a flat surface's at normal incidence, and the colour is that of its mirror reflection in daylight. They and ε are means over polarisations. The film is free-standing and has that mean ε, and the sunlight is AM1.5G. The sphere is far smaller than the wavelength, and a value for a range is a mean over photon energy.", "The lowest plasmon is taken as the first energy at which ε₁ rises through zero with an ε₂ under 2, or under 5 if that zero is sharp. The strongest peak of energy loss can lie far higher. Over 8 eV ε₁ often grazes zero, so the plasmon can be many eV wide, and another zero could have counted. Its energy hasn't been tested against measurement."], "caution": "Some of these results are doubtful; see the notes after them.", "values": {"unscreened_plasma_energy_of_free_electrons_eV": 3.18, "least_unscreened_plasma_energy_over_polarisations_eV": 1.4, "polarisation_of_plasmon_and_onset": "along c", "lowest_plasmon_eV": 13.24, "interband_onset_eV": null, "reflectance_percent": {"450 nm": 43, "550 nm": 51, "633 nm": 49, "650 nm": 49}, "permittivity_at_633_nm": {"ε1": 6.0, "ε2": 20}, "interband_ε2": {"0.5 eV": 45, "0.75 eV": 36, "1 eV": 30, "1.25 eV": 23, "1.5 eV": 22, "2 eV": 20, "3 eV": 14, "5 eV": 12}, "colour_CIELAB": {"L*": 76, "a*": -2, "b*": 7, "C*": 7}, "sunlight_absorbed_by_an_opaque_piece_percent": 47, "daylight_through_a_10_nm_film_percent": 24, "width_of_hyperbolic_range_eV": 0.0, "absorption_of_a_small_sphere_in_water_um2_per_um3": {"400 to 700 nm": 14, "700 to 1350 nm": 5.1}, "mean_interband_ε2_from_800_to_2500_nm": 30}, "structure": {"cell": {"a": 9.308, "c": 3.187}, "sites": [["Sc", "4g", 0.1744, 0.6744, 0], ["Rh", "2c", 0, 0.5, 0.5], ["Rh", "8j", 0.0721, 0.2226, 0.5], ["Sn", "2a", 0, 0, 0], ["B", "4g", 0.378, 0.878, 0]], "relaxed_in": "r²SCAN", "starting_structure": "a calculated one from the Alexandria database"}, "ground_state": {"method": "r²SCAN", "program": "dft", "energy_above_hull_meV_per_atom": 0, "magnetic_order": "none"}, "notes_on_the_results": {"notes": ["The free electrons' plasma energy is 3.18 eV (1.4 across c and 5.1 along c). The plasmon is given for light polarised along c, where the crystal conducts best. That polarisation's ε₁ first rises through zero at 1.83 eV, but with an ε₂ of 14 that is too damped to count as a plasmon. The lowest zero that is sharp, or has little loss, is the plasmon at 13.24 eV.", "Up to 8 eV, the mean ε₂ of the transitions between bands has a local peak of 15 at 4.0 eV. For light polarised along c, the ε₂ of the transitions between bands is already over 1 at 0.3 eV, the lowest energy that is looked at, so no onset is given. A clear window, in which it stays under 1 just above the plasmon, is looked for only where the plasmon lies under 5 eV.", "At 633 nm, depending on the polarisation, it reflects 51% across c and 45% along c, a contrast of 6 points.", "The absorption of a small sphere of it in water has no strong, clear peak between 0.5 and 5 eV, but rises to 44 μm² per μm³ by 5 eV. The sphere's plasmon needs ε₁ near −3.5 and a small ε₂.", "From 0.3 eV, the lowest energy that is looked at, to 1.82 eV, ε₁ is negative for one polarisation and positive for another, and that is the widest of several such stretches. But to count as hyperbolic it has to be larger in size than ε₂ in both, and no such range is 0.05 eV wide. Within that stretch it comes nearest at 0.35 eV, where ε is 34 + 52i across c and −164 + 101i along c.", "Its free electrons move almost only along one direction. Such a metal often opens a gap by a Peierls distortion, which needs a larger cell or less symmetry than the relaxation allows."]}, "run_times": {"this_property": ["r²SCAN single point with independent-particle optics (20 atoms, 224 k-points, 112-point k-mesh for the optics, 289 bands, k·p interpolation between the k-points): 5.0 min on 4 vCPUs (AMD EPYC)."]}}